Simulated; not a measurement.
{"formula": "YPd9Zn2", "space_group": "P4/mmm", "property": "orbital make-up of the electronic states", "method": {"name": "r²SCAN, with Löwdin's projections of the states", "program": "our DFT code", "known_error": "In our tests on 61 crystals, our DFT code and VASP agreed within 0.05 eV on a centre and 1 point on a share nine times in ten, but another choice of orbitals often changes a share by 10 to 60% of itself, and typically moves a centre by 0.1 eV, or by 0.3 for an early metal's d and 0.7 for a metal's p."}, "notes": ["Our DFT code projects the states on free atoms' orbitals, made orthogonal by Löwdin's method, and our own script averages over energy, so counts and shares are approximate.", "A shell's centre is the mean energy of the middle 80% of its filled states, over all its element's atoms, and its marks are the means around their 10% and 90% points. Its count includes its share of the bonds, so a formally empty shell has one too.", "In our tests against measurement (in arXiv:1505.05245 and arXiv:2007.11150), r²SCAN put the d states of Zn and Cd 1.6 to 3.2 eV too high.", "Energies are from the Fermi level, and states are counted down to −12 eV, or −17 for Y 4d and Zn 3d. A shell may have gaps between its marks, so its centre is a mean and needn't be a level. Weight in a distant band can pull a mark far out, and the centre too.", "Densities of states are of both spins, and are converged to about 5%, except beside narrow peaks and in dips. Those at the Fermi level are averaged over about 0.1 eV, so beside a steep edge they take in its tail.", "The rest of the states lies in shells that aren't named, such as most elements' outer s, or in no orbital, as between the atoms. Most metals' empty p shells aren't projected on, so their neighbours' counts and shares take in part of that weight.", "The d shell of Y is wide enough to take in part of the neighbours' states, so its weight in the filled states and at the Fermi level can be too high."], "structure": {"cell": {"a": 3.998, "c": 11.596}, "sites": [["Y", "1a", 0, 0, 0], ["Pd", "1c", 0.5, 0.5, 0], ["Pd", "2e", 0, 0.5, 0.5], ["Pd", "2h", 0.5, 0.5, 0.34], ["Pd", "4i", 0, 0.5, 0.1824], ["Zn", "2g", 0, 0, 0.3434]], "relaxed_in": "r²SCAN", "starting_structure": "a calculated one from the Alexandria database"}, "values": {"filled_shells": {"Y 4d": {"electrons_per_atom": 2.0, "centre_eV": -2.79, "lower_mark_eV": -4.5, "upper_mark_eV": -0.7}, "Pd 4d": {"electrons_per_atom": 9.4, "centre_eV": -2.56, "lower_mark_eV": -4.3, "upper_mark_eV": -0.8}, "Zn 3d": {"electrons_per_atom": 10.0, "centre_eV": -6.9, "lower_mark_eV": -7.0, "upper_mark_eV": -6.3}}, "states_at_the_fermi_level_per_eV_per_atom": 0.94, "mean_states_per_eV_per_atom_in_ranges_from_the_fermi_level": {"−1.5 to 0 eV": 1.33, "−0.3 to 0 eV": 1.1, "0 to 0.3 eV": 0.63, "0 to 1.5 eV": 0.27}, "shares_at_the_fermi_level_percent": {"Pd 4d": 76, "Y 4d": 5, "the rest": 19}, "states_at_the_fermi_level_per_eV_per_atom_of_its_element": {"Y 4d": 0.56, "Pd 4d": 0.94, "Zn 3d": 0.018}}, "ground_state": {"method": "r²SCAN", "program": "our DFT code", "energy_above_hull_meV_per_atom": 47, "magnetic_order": "none"}, "notes_on_the_results": {"notes": ["Within 1.5 eV of the Fermi level the density of states, per eV and atom and averaged over about 0.1 eV, is highest (2.44) at the lower end of that range. Within 1.5 eV of the Fermi level it is lowest (0.13) at +1.40 eV."]}, "run_times": {"this_property": ["Our DFT code, r²SCAN single point with density of states (12 atoms, 243 k-points, 1,734-point k-mesh for the density of states): 16 s on 16 vCPUs (AMD EPYC)."]}}